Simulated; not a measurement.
{"formula": "Na2GeSe3", "space_group": "P2_1/c", "property": "band gap", "method": {"name": "HSE06, without phonons or spin–orbit coupling, but for the values that name the coupling", "program": "dft", "known_error": "In our tests on 150 semiconductors to which it gave 1 to 4 eV, HSE06 missed the measured gap by 0.3 eV on average, and was up to about 1 eV too narrow in ionic ones."}, "caution": "The crystal's structure or ground state is in some doubt; see the notes after the results.", "values": {"band_gap_eV": 2.68, "gap_type": "direct", "valence_top_at": "Γ", "conduction_bottom_at": "Γ", "least_direct_gap_eV": 2.68, "band_gap_with_spin_orbit_eV": 2.64}, "measured": ["Measured: band gap 2.6 eV (absorption edge in optical transmission)."], "structure": {"cell": {"a": 7.046, "b": 15.968, "c": 6.041, "beta": 113.84}, "sites": [["Na", "4e", 0.0674, 0.1662, 0.0269], ["Na", "4e", 0.2774, 0.5251, 0.1652], ["Ge", "4e", 0.4671, 0.1688, 0.6527], ["Se", "4e", 0.116, 0.1463, 0.5508], ["Se", "4e", 0.3054, 0.5597, 0.6651], ["Se", "4e", 0.4515, 0.6917, 0.1924]], "relaxed_in": "r²SCAN+rVV10", "starting_structure": "a calculated one from the Materials Project"}, "ground_state": {"method": "r²SCAN+rVV10", "program": "dft", "energy_above_hull_meV_per_atom": 0, "band_gap_eV": 2.16, "magnetic_order": "none"}, "notes_on_the_results": {"notes": ["The gap with spin–orbit coupling is HSE06's, less the 0.04 eV that the coupling takes from the gap in r²SCAN on this structure.", "The remaining notes are on the crystal's structure and ground state.", "Learned potentials relaxed some other structures of this formula and put them higher, and DFT didn't calculate them, so one may still be lower."]}, "run_times": {"this_property": ["HSE06 single point with band energies (24 atoms, 20 k-points, bands at 9 k-points): 70 s on 32 vCPUs (AMD EPYC).", "r²SCAN single point, 2 runs (24 atoms): 16 s (20 k-points) and 53 s (72 k-points) on 4 vCPUs.", "r²SCAN single point with band energies (24 atoms, 20 k-points, bands at 57 k-points): 17 s on 16 vCPUs (AMD EPYC).", "r²SCAN single point with band energies (24 atoms, 20 k-points, bands at 15 k-points): 35 s on 4 vCPUs (Intel Xeon 6975P-C).", "r²SCAN+SOC single point with band energies (24 atoms, 20 k-points, with a search for the band edges over many further k-points): 34 s on 16 vCPUs (AMD EPYC).", "Together these used 58 vCPU-minutes.", "Of these, the runs added for a study of the band edges with spin–orbit coupling (methods run: r²SCAN, r²SCAN+SOC) used 21 vCPU-minutes.", "A calculation may also rest on runs that weren't added for it."]}}